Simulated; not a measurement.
{"formula": "Rb2In2B2P4O16(OH)2", "space_group": "P-1", "property": "infrared spectrum", "method": {"name": "r²SCAN, from the harmonic vibrations at Γ and the Born charges", "program": "dft", "known_error": "In our tests of r²SCAN on 200 measured infrared and Raman lines of 41 crystals, half of the frequencies were within 1.6% and nine in ten within 7%, soft ones worst, but no intensity was compared with a measurement."}, "notes": ["By symmetry, the optical modes are 45Ag, seen in Raman spectra alone; and 42Au, seen in infrared spectra alone.", "Only a few kinds of bond are examined in naming a mode's motion, so it may also stretch others.", "The lines are at their harmonic, transverse frequencies. Stability away from Γ wasn't calculated. Intensities are areas, averaged over directions and for a mole of the formula as it's written. A relative one has the largest as 100, and is null where symmetry forbids the line. Only the main shares of the kinetic energy are given.", "Harmonic stretches of bonds to H lie several per cent above the real ones.", "The remaining notes are on the crystal's structure and ground state.", "The gap in r²SCAN is typically 20 to 30% too narrow, by our tests."], "caution": "Some of these results are doubtful; see the notes after them.", "values": {"infrared_active_lines": 42, "strongest_line_cm-1": 966, "its_intensity_km_per_mol": 3194, "total_intensity_km_per_mol": 22058, "highest_polar_longitudinal_frequency_cm-1": 3675, "lines": [{"frequency_cm-1": 59, "symmetry": "Ag", "relative_intensity": null, "raman_active": true, "kinetic_energy": "Rb 35%, O 30%, In 26%"}, {"frequency_cm-1": 75, "symmetry": "Ag", "relative_intensity": null, "raman_active": true, "kinetic_energy": "Rb 63%, In 20%"}, {"frequency_cm-1": 87, "symmetry": "Ag", "relative_intensity": null, "raman_active": true, "kinetic_energy": "Rb 46%, In 27%, O 19%"}, {"frequency_cm-1": 90, "symmetry": "Au", "relative_intensity": 0, "raman_active": false, "kinetic_energy": "Rb 76%"}, {"frequency_cm-1": 91, "symmetry": "Ag", "relative_intensity": null, "raman_active": true, "kinetic_energy": "Rb 43%, O 40%"}, {"frequency_cm-1": 94, "symmetry": "Au", "relative_intensity": 2, "raman_active": false, "kinetic_energy": "Rb 71%, O 20%"}, {"frequency_cm-1": 100, "symmetry": "Ag", "relative_intensity": null, "raman_active": true, "kinetic_energy": "Rb 72%, O 17%"}, {"frequency_cm-1": 108, "symmetry": "Au", "relative_intensity": 0, "raman_active": false, "kinetic_energy": "Rb 73%"}, {"frequency_cm-1": 111, "symmetry": "Ag", "relative_intensity": null, "raman_active": true, "kinetic_energy": "O 41%, In 28%, Rb 23%"}, {"frequency_cm-1": 118, "symmetry": "Au", "relative_intensity": 0, "raman_active": false, "kinetic_energy": "O 68%", "motion": "bends H₂B₂P₄O₁₈ groups"}, {"frequency_cm-1": 130, "symmetry": "Ag", "relative_intensity": null, "raman_active": true, "kinetic_energy": "O 77%", "motion": "bends H₂B₂P₄O₁₈ groups"}, {"frequency_cm-1": 142, "symmetry": "Ag", "relative_intensity": null, "raman_active": true, "kinetic_energy": "O 67%"}, {"frequency_cm-1": 148, "symmetry": "Au", "relative_intensity": 1, "raman_active": false, "kinetic_energy": "O 76%", "motion": "bends H₂B₂P₄O₁₈ groups"}, {"frequency_cm-1": 150, "symmetry": "Ag", "relative_intensity": null, "raman_active": true, "kinetic_energy": "O 59%, In 29%", "motion": "bends H₂B₂P₄O₁₈ groups"}, {"frequency_cm-1": 157, "symmetry": "Au", "relative_intensity": 0, "raman_active": false, "kinetic_energy": "O 78%", "motion": "bends H₂B₂P₄O₁₈ groups"}, {"frequency_cm-1": 168, "symmetry": "Ag", "relative_intensity": null, "raman_active": true, "kinetic_energy": "O 75%", "motion": "bends H₂B₂P₄O₁₈ groups"}, {"frequency_cm-1": 170, "symmetry": "Au", "relative_intensity": 9, "raman_active": false, "kinetic_energy": "O 64%, In 29%"}, {"frequency_cm-1": 181, "symmetry": "Ag", "relative_intensity": null, "raman_active": true, "kinetic_energy": "O 70%, In 21%", "motion": "bends H₂B₂P₄O₁₈ groups"}, {"frequency_cm-1": 185, "symmetry": "Au", "relative_intensity": 2, "raman_active": false, "kinetic_energy": "O 83%", "motion": "bends H₂B₂P₄O₁₈ groups"}, {"frequency_cm-1": 189, "symmetry": "Au", "relative_intensity": 8, "raman_active": false, "kinetic_energy": "O 63%, In 24%", "motion": "bends H₂B₂P₄O₁₈ groups"}, {"frequency_cm-1": 193, "symmetry": "Ag", "relative_intensity": null, "raman_active": true, "kinetic_energy": "O 79%", "motion": "bends H₂B₂P₄O₁₈ groups"}, {"frequency_cm-1": 207, "symmetry": "Au", "relative_intensity": 2, "raman_active": false, "kinetic_energy": "O 52%, In 35%"}, {"frequency_cm-1": 217, "symmetry": "Ag", "relative_intensity": null, "raman_active": true, "kinetic_energy": "O 54%, In 32%"}, {"frequency_cm-1": 235, "symmetry": "Au", "relative_intensity": 10, "raman_active": false, "kinetic_energy": "O 58%, In 24%, P 16%", "motion": "bends H₂B₂P₄O₁₈ groups"}, {"frequency_cm-1": 244, "symmetry": "Ag", "relative_intensity": null, "raman_active": true, "kinetic_energy": "O 73%, P 16%", "motion": "bends H₂B₂P₄O₁₈ groups"}, {"frequency_cm-1": 253, "symmetry": "Ag", "relative_intensity": null, "raman_active": true, "kinetic_energy": "O 67%, P 20%", "motion": "bends H₂B₂P₄O₁₈ groups"}, {"frequency_cm-1": 273, "symmetry": "Au", "relative_intensity": 6, "raman_active": false, "kinetic_energy": "O 67%, P 21%", "motion": "bends H₂B₂P₄O₁₈ groups"}, {"frequency_cm-1": 274, "symmetry": "Ag", "relative_intensity": null, "raman_active": true, "kinetic_energy": "O 66%, In 16%", "motion": "bends H₂B₂P₄O₁₈ groups"}, {"frequency_cm-1": 295, "symmetry": "Au", "relative_intensity": 4, "raman_active": false, "kinetic_energy": "O 80%", "motion": "bends H₂B₂P₄O₁₈ groups"}, {"frequency_cm-1": 300, "symmetry": "Au", "relative_intensity": 3, "raman_active": false, "kinetic_energy": "O 86%", "motion": "bends H₂B₂P₄O₁₈ groups"}, {"frequency_cm-1": 312, "symmetry": "Ag", "relative_intensity": null, "raman_active": true, "kinetic_energy": "O 68%, P 18%", "motion": "bends H₂B₂P₄O₁₈ groups"}, {"frequency_cm-1": 337, "symmetry": "Au", "relative_intensity": 5, "raman_active": false, "kinetic_energy": "O 91%", "motion": "bends H₂B₂P₄O₁₈ groups"}, {"frequency_cm-1": 338, "symmetry": "Ag", "relative_intensity": null, "raman_active": true, "kinetic_energy": "O 78%", "motion": "bends H₂B₂P₄O₁₈ groups"}, {"frequency_cm-1": 342, "symmetry": "Au", "relative_intensity": 1, "raman_active": false, "kinetic_energy": "O 83%", "motion": "bends H₂B₂P₄O₁₈ groups"}, {"frequency_cm-1": 352, "symmetry": "Ag", "relative_intensity": null, "raman_active": true, "kinetic_energy": "O 88%", "motion": "bends H₂B₂P₄O₁₈ groups"}, {"frequency_cm-1": 363, "symmetry": "Ag", "relative_intensity": null, "raman_active": true, "kinetic_energy": "O 72%, H 18%", "motion": "bends H₂B₂P₄O₁₈ groups"}, {"frequency_cm-1": 378, "symmetry": "Au", "relative_intensity": 0, "raman_active": false, "kinetic_energy": "O 91%", "motion": "bends H₂B₂P₄O₁₈ groups"}, {"frequency_cm-1": 396, "symmetry": "Au", "relative_intensity": 3, "raman_active": false, "kinetic_energy": "O 68%, H 21%", "motion": "bends H₂B₂P₄O₁₈ groups"}, {"frequency_cm-1": 412, "symmetry": "Ag", "relative_intensity": null, "raman_active": true, "kinetic_energy": "O 55%, H 32%", "motion": "bends H₂B₂P₄O₁₈ groups"}, {"frequency_cm-1": 415, "symmetry": "Ag", "relative_intensity": null, "raman_active": true, "kinetic_energy": "O 83%", "motion": "bends H₂B₂P₄O₁₈ groups"}, {"frequency_cm-1": 421, "symmetry": "Au", "relative_intensity": 5, "raman_active": false, "kinetic_energy": "O 90%", "motion": "bends H₂B₂P₄O₁₈ groups"}, {"frequency_cm-1": 442, "symmetry": "Au", "relative_intensity": 5, "raman_active": false, "kinetic_energy": "O 82%", "motion": "bends H₂B₂P₄O₁₈ groups"}, {"frequency_cm-1": 443, "symmetry": "Ag", "relative_intensity": null, "raman_active": true, "kinetic_energy": "O 80%", "motion": "bends H₂B₂P₄O₁₈ groups"}, {"frequency_cm-1": 466, "symmetry": "Ag", "relative_intensity": null, "raman_active": true, "kinetic_energy": "O 89%", "motion": "bends H₂B₂P₄O₁₈ groups"}, {"frequency_cm-1": 473, "symmetry": "Au", "relative_intensity": 9, "raman_active": false, "kinetic_energy": "O 49%, H 37%", "motion": "bends H₂B₂P₄O₁₈ groups"}, {"frequency_cm-1": 500, "symmetry": "Ag", "relative_intensity": null, "raman_active": true, "kinetic_energy": "O 66%, P 26%", "motion": "bends H₂B₂P₄O₁₈ groups"}, {"frequency_cm-1": 512, "symmetry": "Au", "relative_intensity": 10, "raman_active": false, "kinetic_energy": "O 77%", "motion": "bends H₂B₂P₄O₁₈ groups"}, {"frequency_cm-1": 515, "symmetry": "Ag", "relative_intensity": null, "raman_active": true, "kinetic_energy": "O 75%, P 16%", "motion": "bends H₂B₂P₄O₁₈ groups"}, {"frequency_cm-1": 530, "symmetry": "Au", "relative_intensity": 18, "raman_active": false, "kinetic_energy": "O 59%, P 31%", "motion": "bends H₂B₂P₄O₁₈ groups"}, {"frequency_cm-1": 538, "symmetry": "Au", "relative_intensity": 5, "raman_active": false, "kinetic_energy": "O 80%", "motion": "bends H₂B₂P₄O₁₈ groups"}, {"frequency_cm-1": 544, "symmetry": "Ag", "relative_intensity": null, "raman_active": true, "kinetic_energy": "O 64%, P 25%", "motion": "bends H₂B₂P₄O₁₈ groups"}, {"frequency_cm-1": 551, "symmetry": "Au", "relative_intensity": 11, "raman_active": false, "kinetic_energy": "O 64%, P 28%", "motion": "bends H₂B₂P₄O₁₈ groups"}, {"frequency_cm-1": 565, "symmetry": "Ag", "relative_intensity": null, "raman_active": true, "kinetic_energy": "O 77%", "motion": "bends H₂B₂P₄O₁₈ groups"}, {"frequency_cm-1": 589, "symmetry": "Au", "relative_intensity": 15, "raman_active": false, "kinetic_energy": "O 75%, P 16%", "motion": "bends H₂B₂P₄O₁₈ groups"}, {"frequency_cm-1": 596, "symmetry": "Ag", "relative_intensity": null, "raman_active": true, "kinetic_energy": "O 74%, P 20%", "motion": "bends H₂B₂P₄O₁₈ groups"}, {"frequency_cm-1": 612, "symmetry": "Au", "relative_intensity": 3, "raman_active": false, "kinetic_energy": "O 76%, P 15%", "motion": "bends H₂B₂P₄O₁₈ groups"}, {"frequency_cm-1": 613, "symmetry": "Ag", "relative_intensity": null, "raman_active": true, "kinetic_energy": "O 74%, P 24%", "motion": "bends H₂B₂P₄O₁₈ groups"}, {"frequency_cm-1": 627, "symmetry": "Au", "relative_intensity": 1, "raman_active": false, "kinetic_energy": "O 75%, P 18%", "motion": "bends H₂B₂P₄O₁₈ groups"}, {"frequency_cm-1": 633, "symmetry": "Ag", "relative_intensity": null, "raman_active": true, "kinetic_energy": "O 82%", "motion": "bends H₂B₂P₄O₁₈ groups"}, {"frequency_cm-1": 676, "symmetry": "Ag", "relative_intensity": null, "raman_active": true, "kinetic_energy": "O 78%"}, {"frequency_cm-1": 698, "symmetry": "Au", "relative_intensity": 4, "raman_active": false, "kinetic_energy": "O 72%, P 25%"}, {"frequency_cm-1": 843, "symmetry": "Au", "relative_intensity": 26, "raman_active": false, "kinetic_energy": "B 52%, O 39%"}, {"frequency_cm-1": 869, "symmetry": "Ag", "relative_intensity": null, "raman_active": true, "kinetic_energy": "B 47%, O 46%"}, {"frequency_cm-1": 885, "symmetry": "Au", "relative_intensity": 14, "raman_active": false, "kinetic_energy": "B 45%, O 39%"}, {"frequency_cm-1": 904, "symmetry": "Ag", "relative_intensity": null, "raman_active": true, "kinetic_energy": "B 57%, O 29%", "motion": "stretches B–O antisymmetrically"}, {"frequency_cm-1": 951, "symmetry": "Ag", "relative_intensity": null, "raman_active": true, "kinetic_energy": "O 46%, B 36%, P 17%"}, {"frequency_cm-1": 966, "symmetry": "Au", "relative_intensity": 100, "raman_active": false, "kinetic_energy": "O 68%, P 27%", "motion": "stretches P–O"}, {"frequency_cm-1": 974, "symmetry": "Au", "relative_intensity": 49, "raman_active": false, "kinetic_energy": "B 62%, O 33%", "motion": "stretches B–O antisymmetrically"}, {"frequency_cm-1": 1001, "symmetry": "Ag", "relative_intensity": null, "raman_active": true, "kinetic_energy": "O 60%, P 22%, B 17%", "motion": "stretches P–O"}, {"frequency_cm-1": 1014, "symmetry": "Ag", "relative_intensity": null, "raman_active": true, "kinetic_energy": "O 70%, P 29%", "motion": "stretches P–O antisymmetrically"}, {"frequency_cm-1": 1026, "symmetry": "Au", "relative_intensity": 48, "raman_active": false, "kinetic_energy": "O 58%, P 24%, B 17%", "motion": "stretches P–O antisymmetrically"}, {"frequency_cm-1": 1027, "symmetry": "Ag", "relative_intensity": null, "raman_active": true, "kinetic_energy": "O 54%, P 26%, B 17%", "motion": "stretches P–O antisymmetrically"}, {"frequency_cm-1": 1033, "symmetry": "Au", "relative_intensity": 77, "raman_active": false, "kinetic_energy": "O 63%, P 25%", "motion": "stretches P–O"}, {"frequency_cm-1": 1051, "symmetry": "Ag", "relative_intensity": null, "raman_active": true, "kinetic_energy": "O 73%, P 18%", "motion": "stretches P–O"}, {"frequency_cm-1": 1066, "symmetry": "Au", "relative_intensity": 19, "raman_active": false, "kinetic_energy": "O 64%, P 29%", "motion": "stretches P–O"}, {"frequency_cm-1": 1077, "symmetry": "Ag", "relative_intensity": null, "raman_active": true, "kinetic_energy": "O 56%, P 30%", "motion": "stretches P–O antisymmetrically"}, {"frequency_cm-1": 1086, "symmetry": "Au", "relative_intensity": 95, "raman_active": false, "kinetic_energy": "O 61%, P 23%", "motion": "stretches P–O"}, {"frequency_cm-1": 1106, "symmetry": "Ag", "relative_intensity": null, "raman_active": true, "kinetic_energy": "O 68%, P 24%", "motion": "stretches P–O"}, {"frequency_cm-1": 1121, "symmetry": "Au", "relative_intensity": 25, "raman_active": false, "kinetic_energy": "O 67%, P 21%", "motion": "stretches P–O"}, {"frequency_cm-1": 1129, "symmetry": "Ag", "relative_intensity": null, "raman_active": true, "kinetic_energy": "O 61%, P 28%", "motion": "stretches P–O antisymmetrically"}, {"frequency_cm-1": 1143, "symmetry": "Au", "relative_intensity": 16, "raman_active": false, "kinetic_energy": "O 70%, P 29%", "motion": "stretches P–O antisymmetrically"}, {"frequency_cm-1": 1160, "symmetry": "Ag", "relative_intensity": null, "raman_active": true, "kinetic_energy": "O 68%, P 32%", "motion": "stretches P–O symmetrically"}, {"frequency_cm-1": 1174, "symmetry": "Au", "relative_intensity": 11, "raman_active": false, "kinetic_energy": "O 64%, P 34%", "motion": "stretches P–O antisymmetrically"}, {"frequency_cm-1": 1256, "symmetry": "Ag", "relative_intensity": null, "raman_active": true, "kinetic_energy": "H 67%, B 18%", "motion": "bends H₂B₂P₄O₁₈ groups"}, {"frequency_cm-1": 1256, "symmetry": "Au", "relative_intensity": 31, "raman_active": false, "kinetic_energy": "H 58%, B 22%, O 18%", "motion": "bends H₂B₂P₄O₁₈ groups"}, {"frequency_cm-1": 3668, "symmetry": "Au", "relative_intensity": 33, "raman_active": false, "kinetic_energy": "H 94%", "motion": "stretches O–H"}, {"frequency_cm-1": 3668, "symmetry": "Ag", "relative_intensity": null, "raman_active": true, "kinetic_energy": "H 94%", "motion": "stretches O–H"}]}, "structure": {"cell": {"a": 5.342, "b": 8.405, "c": 8.461, "alpha": 87.72, "beta": 80.11, "gamma": 86.92}, "sites": [["Rb", "2i", 0.2232, 0.3288, 0.1173], ["In", "2i", 0.2192, 0.8116, 0.2055], ["H", "2i", 0.0961, 0.8771, 0.5284], ["B", "2i", 0.3912, 0.7278, 0.5632], ["P", "2i", 0.284, 0.9345, 0.8092], ["P", "2i", 0.3087, 0.4186, 0.6943], ["O", "2i", 0.0363, 0.9844, 0.7453], ["O", "2i", 0.0633, 0.3602, 0.7906], ["O", "2i", 0.2197, 0.808, 0.4628], ["O", "2i", 0.2248, 0.818, 0.9532], ["O", "2i", 0.2508, 0.5979, 0.6566], ["O", "2i", 0.3729, 0.3304, 0.5334], ["O", "2i", 0.4264, 0.075, 0.8469], ["O", "2i", 0.4617, 0.841, 0.6728], ["O", "2i", 0.4697, 0.5991, 0.2132]], "relaxed_in": "r²SCAN", "starting_structure": "a measured one from the Crystallography Open Database"}, "ground_state": {"method": "r²SCAN", "program": "dft", "energy_above_hull_meV_per_atom": 0, "magnetic_order": "none"}, "notes_on_the_results": {"notes": ["The second strongest line, at 1086 cm⁻¹, is 95% as strong as the strongest, so a small error could make them change places.", "The Born charges, as means over directions and each element's atoms, are 1.26 for Rb, 3.45 for In, 0.51 for H, 2.64 for B, 3.52 for P and −1.66 for O. A line's dipole needn't follow from the mean Born charges, since their principal values run from 2.02 to 3.08 for B and from −3.07 to −0.83 for O."]}, "run_times": {"this_property": ["r²SCAN DFPT Γ-point phonons, permittivity and Born charges with their ground state (30 atoms, 32 k-points, further k-points of its own for the field's response): 84 s on 16 vCPUs (AMD EPYC)."]}}